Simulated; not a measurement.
{"formula": "BaNiUS3", "space_group": "Cmcm", "property": "a calculation that gave no result", "of": {"calculation": "a fit to the energies of spin orders", "settings": {"transition": "Curie"}}, "method": {"name": "a fit to the energies of spin orders, for the crystal as relaxed in r²SCAN", "program": "The DFT code for the ground state"}, "notes": ["The remaining notes are on the crystal's structure and ground state.", "A partly filled 5f shell has several states in r²SCAN, and a calculation can end in one that is up to 0.1 eV per atom above the lowest, with another gap and another ranking of the magnetic orders.", "The ground state's moments on uranium are the spins alone, without the orbital moments that spin–orbit coupling brings. The real moments on uranium, and their order, may be quite different, or they may vanish.", "r²SCAN puts the filled 5f levels of uranium too high and the empty ones too low, so the real gap may be much wider than r²SCAN's.", "The ground state's two gaps alone don't show whether spin–orbit coupling has inverted the bands.", "r²SCAN can choose the wrong magnetic order, or give one to a crystal that really has none."], "caution": "Some of these results are doubtful; see the notes after them.", "structure": {"cell": {"a": 3.964, "b": 13.505, "c": 10.217}, "sites": [["Ba", "4c", 0, 0.2599, 0.25], ["Ni", "4c", 0, 0.53, 0.25], ["U", "4a", 0, 0, 0], ["S", "4c", 0, 0.9391, 0.25], ["S", "8f", 0, 0.3684, 0.571]], "relaxed_in": "r²SCAN", "starting_structure": "a calculated one from the Alexandria database"}, "ground_state": {"method": "r²SCAN", "program": "dft", "energy_above_hull_meV_per_atom": 0, "magnetic_order": "ferrimagnetic", "kind_of_order_is_decided_in_this_method": false}, "notes_on_the_results": {"notes": ["Those differ slightly, which adds to the error of any difference between the runs, and can by itself fail a check.", "The calculation in r²SCAN gave no ordering temperature. The couplings were to be fitted to the energies of collinear orders. 14 runs were made, in cells of up to 24 atoms, of which 12 are left out, for moments that changed their sizes or directions. The k-meshes have 40 to 80 points. That leaves too few to fix the couplings, so there are no values. Spins that turn over or change size with their order don't follow a Heisenberg model.", "The remaining notes are on the crystal's structure and ground state.", "The magnetic order is undecided, since the lowest states are too close to rank with confidence.", "The gap depends on the order: in r²SCAN and on the same k-points, another state, with opposed spins and no net moment, has a gap that is 0.19 eV wider."]}, "run_times": {"this_calculation": ["r²SCAN single point, 2 runs (12 atoms, 80 k-points, spin-polarised): 47 to 48 s each on 4 vCPUs (Intel Xeon).", "r²SCAN single point, 10 runs (24 atoms, 40 k-points, spin-polarised): 19 to 65 s each on 16 vCPUs, summing to 5.9 min.", "r²SCAN single point, 2 runs (12 atoms, 80 k-points, spin-polarised): 4.5 to 6.2 min each on 4 vCPUs (Intel Xeon).", "Together these used 2.4 vCPU-hours."]}}